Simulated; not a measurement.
{"formula": "Ac2NTeF", "space_group": "I-4m2", "property": "relaxed structure and formation energy", "method": {"name": "r²SCAN+rVV10", "program": "dft", "known_error": "On compounds with a large volume per atom in our tests, it missed measured formation enthalpies by 0.06 eV per atom and volumes by 1.7% on average."}, "notes": ["A learned potential took the relaxation's first steps, and DFT finished it. No distortion of lower symmetry was looked for, except any that an order of spins or orbitals brings, so the crystal may be unstable against one.", "The values with spin–orbit coupling rest on a further run, with no atom moved. All the others leave it out.", "The hull is built from a list of measured and predicted phases of these elements, in the same method. Most of those were relaxed by a learned potential and then loosely by DFT, which in a few left the potential's cell as it was.", "The formation energy is relative to fcc Ac, N₂ molecules, trigonal Te and F₂ molecules.", "Our list of phases has no other structure of this formula, so none was compared.", "Actinium has no stable isotope, so this crystal is radioactive.", "The gap in r²SCAN+rVV10 is typically 20 to 30% too narrow, by our tests."], "structure": {"cell": {"a": 4.244, "c": 13.739}, "sites": [["Ac", "4e", 0, 0, 0.3474], ["N", "2c", 0, 0.5, 0.25], ["Te", "2a", 0, 0, 0], ["F", "2d", 0, 0.5, 0.75]], "relaxed_in": "r²SCAN+rVV10", "before_relaxation": {"source": "a calculated one from the Alexandria database", "space_group": "I-4m2", "cell": {"a": 4.271, "c": 13.851}, "sites": [["Ac", "4e", 0, 0, 0.3468], ["N", "2c", 0, 0.5, 0.25], ["Te", "2a", 0, 0, 0], ["F", "2d", 0, 0.5, 0.75]]}}, "values": {"formation_energy_eV_per_atom": -2.563, "energy_above_hull_meV_per_atom": 0, "cohesive_energy_eV_per_atom": 5.74, "band_gap_eV": 1.83, "gap_is_direct": false, "least_direct_gap_eV": 2.34, "density_g_per_cm3": 8.25, "volume_Å3_per_atom": 24.74, "magnetic_order": "none", "formation_energy_with_spin_orbit_eV_per_atom": -2.555, "band_gap_with_spin_orbit_eV": 1.85, "least_direct_gap_with_spin_orbit_eV": 2.04, "dimensions_of_bonding": 3, "is_polar": false, "nearest_neighbours_Å": {"Ac–F": 2.51, "Ac–N": 2.51, "Ac–Te": 3.66}, "neighbours": {"Ac": "2 N at 2.51 Å, 2 F at 2.51 Å, 4 Te at 3.66 Å and 9 Ac (4 at 4.02, 1 at 4.19 and 4 at 4.24 Å) [AcN₂F₂Te₄ square antiprism]", "N": "4 Ac at 2.51 Å", "Te": "8 Ac at 3.66 Å", "F": "4 Ac at 2.51 Å"}, "lowest_mixture_of_other_formulas": [{"formula": "Ac4N2Te3", "space_group": "Pnma", "share_of_atoms": 0.6, "formation_energy_eV_per_atom": -1.861, "structure_is_by_analogy": true}, {"formula": "Ac2NF3", "space_group": "C2/m", "share_of_atoms": 0.4, "formation_energy_eV_per_atom": -3.594, "structure_is_from": "Alexandria"}], "energy_above_that_mixture_meV_per_atom": -9}, "notes_on_the_results": {"notes": ["Through its 2 N, 4 Te and 2 F, Ac shares faces with 5 Ac, edges with 8 Ac, and corners with 8 Ac.", "No moments survive from a start with parallel spins.", "The band gap is indirect, from the zone-boundary point k = (0.5, 0.5, 0) to the zone-boundary point k = (0, 0, 1). The least direct gap lies at the zone-boundary point k = (0, 0, 1). Here k is in the reciprocal axes of the conventional cell."]}, "run_times": {"relaxation_and_ground_state": ["The learned potential PET-MAD, first guess at the structure, which DFT may not use (5 atoms): 10 s on 4 vCPUs (AMD EPYC).", "r²SCAN+rVV10 single point, 3 runs (5 atoms): from 18 s (75 k-points) to 28 s (288 k-points) on 4 vCPUs (Intel Xeon), summing to 69 s.", "r²SCAN+rVV10 relaxation (5 atoms, 72 k-points, 6 steps): 89 s on 4 vCPUs (Intel Xeon).", "r²SCAN+rVV10 single point with band energies, 2 runs (5 atoms, 72 k-points): 22 s (bands at 7 k-points) and 26 s (bands at 54 k-points) on 4 vCPUs (Intel Xeon).", "r²SCAN+rVV10+SOC single point with band energies (5 atoms, 75 k-points, bands at 9 k-points): 58 s on 4 vCPUs (Intel Xeon).", "Together these used 18 vCPU-minutes."]}}